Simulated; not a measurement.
{"formula": "RbCdRuBr6", "space_group": "C2", "property": "refractive index and optical absorption", "method": {"name": "r²SCAN+rVV10 by independent particles, moved to HSE06's gap, without excitons, local fields, phonons or spin–orbit coupling", "program": "dft", "known_error": "We have no test on magnets, and in our tests on 54 other crystals with direct gaps over 1.2 eV, it missed the refractive index measured below the gap by 3% on average."}, "notes": ["The onsets share the error of HSE06's gap. In our one test on a magnet of a 4d or 5d metal HSE06's gap was about 2 eV wider than the measured one, and in 44 magnetic insulators of 3d metals it missed by 0.7 eV on average.", "Coordinates of k are in the reciprocal axes of the conventional cell.", "The remaining notes are on the crystal's structure and ground state.", "Without a U, the gap in r²SCAN+rVV10 of a compound with moments on an open d shell can be several times too narrow.", "r²SCAN+rVV10 can choose the wrong magnetic order, or give one to a crystal that really has none."], "caution": "Some of these results are doubtful; see the notes after them.", "values": {"refractive_index_at_long_wavelengths": 1.96, "electronic_permittivity": 3.83, "refractive_index_at_589_nm": 2.23, "refractive_index_at_589_nm_by_polarisation": {"perpendicular to the bc plane": 1.94, "along c": 2.25, "along b": 2.46}, "birefringence_at_long_wavelengths": 0.087, "birefringence_at_589_nm": 0.515, "abbe_number": null, "onset_of_direct_absorption_at_1_per_μm_eV": 2.0, "onset_above_band_gap_eV": 0.04, "onset_of_direct_absorption_at_10_per_μm_eV": 2.17, "direct_absorption_at_589_nm_per_μm": 6.3, "efficiency_of_an_ideal_solar_cell_0.5_μm_thick_by_direct_absorption_percent": 12.9}, "structure": {"cell": {"a": 15.837, "b": 11.573, "c": 7.03, "beta": 113.97}, "sites": [["Rb", "2a", 0, 0, 0], ["Rb", "2b", 0, 0.4253, 0.5], ["Cd", "4c", 0.2434, 0.7881, 0.6983], ["Ru", "4c", 0.2462, 0.1281, 0.7838], ["Br", "4c", 0.1391, 0.253, 0.8816], ["Br", "4c", 0.1399, 0.152, 0.4076], ["Br", "4c", 0.1492, 0.9594, 0.7942], ["Br", "4c", 0.1499, 0.4867, 0.2854], ["Br", "4c", 0.1499, 0.626, 0.8312], ["Br", "4c", 0.158, 0.7898, 0.27]], "relaxed_in": "r²SCAN+rVV10", "starting_structure": "a calculated one from the Alexandria database"}, "ground_state": {"method": "r²SCAN+rVV10", "program": "dft", "energy_above_hull_meV_per_atom": 60, "magnetic_order": "ferromagnetic", "kind_of_order_is_decided_in_this_method": false}, "notes_on_the_results": {"notes": ["Every transition is moved up by 1.38 eV, which makes the least direct gap 1.97 eV, as in HSE06. That is also its band gap.", "The transition across r²SCAN+rVV10's least direct gap, at the zone-boundary point k = (0.5, 0.5, −0.5), is forbidden or nearly so: its Kane energy 2|p|²/m is under 0.01 eV. No transition at that point up to 3.0 eV higher has a mean Kane energy of 1 eV.", "The polarisations' onsets lie close together: their spread, from where one reaches 1 per μm to where all do, is 0.03 eV.", "Up to 9 eV, the mean ε₂, smoothed by 0.1 eV, has peaks of 1.2 at 2.2 eV, 1.3 at 3.7 eV, 4.3 at 5.3 eV and 5.4 at 6.6 eV.", "Light of 589 nm lies above the direct gap, so the index there is the real part of a complex one, which we haven't tested and which can change fast with the wavelength. The mean index doesn't rise from 656 nm to 486, where it is 2.11 and 1.96, so it has no Abbe number.", "Sunlight (AM1.5G) offers 15.4 mA/cm² above the band gap of 1.97 eV, of which a film 500 nm thick on a mirror, with no reflection at its front, absorbs 8.5. With only the radiative loss of a perfect absorber with that gap, a film's efficiency would be 12.9%. That is as uncertain as the absorption near the edge.", "The shift exceeds the gap that it corrects, so the strength of the absorption near the edge is uncertain. Where that absorption is strong, the index is uncertain too, even at long wavelengths. In a magnet one shift for all transitions is crude, and those within an ion's own shell, which colour many such crystals, are missing.", "The remaining notes are on the crystal's structure and ground state.", "The crystal's relaxation began in space group P312 with 9 atoms in the primitive cell, and didn't keep that symmetry.", "The ground state leaves out spin–orbit coupling, which is strong on Ru, and can change or remove the moments, and with them the order and any gap."]}, "run_times": {"this_property": ["HSE06 single point with band energies (18 atoms, 12 k-points, bands at 5 k-points, spin-polarised): 2.3 min on 16 vCPUs (Intel Xeon).", "r²SCAN+rVV10 single point with independent-particle optics (18 atoms, 75 k-points, 200 bands, k·p interpolation between the k-points, spin-polarised): 3.7 min on 16 vCPUs (Intel Xeon).", "r²SCAN+rVV10 single point with independent-particle optics (18 atoms, 75 k-points, 1 k-point for the optics, 40 empty bands, spin-polarised): 3.8 min on 16 vCPUs (Intel Xeon).", "Together these used 2.6 vCPU-hours."]}}